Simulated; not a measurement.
{"formula": "FePd3", "space_group": "Pm-3m", "property": "pair of antisites", "of": {"defect": "Fe and Pd on each other's sites", "charge": 0}, "method": {"name": "r²SCAN supercell, relaxed in a fixed cell", "program": "dft", "known_error": "It wasn't checked against measurement; in seven tests a larger cell changed it by up to 0.34 eV, and may change it by more where the two atoms aren't neighbours or leave their sites."}, "notes": ["Two nearby atoms of unlike elements, from among Fe and Pd, were exchanged in a ferromagnetic supercell of 48 atoms that repeats every 9.5 Å, and all atoms were relaxed in the fixed cell.", "The remaining notes are on the crystal's structure and ground state.", "r²SCAN puts the magnetic metals Cr, Fe and Co too low in energy beside many of their compounds, so one that has been made can seem unstable, most of all where that element is among its competing phases.", "r²SCAN can give a metal moments that are too large, or that the real one lacks, and can choose the wrong order."], "structure": {"cell": {"a": 3.861}, "sites": [["Fe", "1a", 0, 0, 0], ["Pd", "3c", 0, 0.5, 0.5]], "relaxed_in": "r²SCAN", "starting_structure": "a calculated one from the Materials Project"}, "values": {"energy_to_exchange_two_nearby_atoms_eV": 0.27}, "ground_state": {"method": "r²SCAN", "program": "dft", "energy_above_hull_meV_per_atom": 2, "magnetic_order": "ferromagnetic"}, "notes_on_the_results": {"notes": ["The pair is Fe–Pd (2.73 Å), whose exchange takes 0.27 eV.", "The mean distance to the atoms that were nearest to each site goes from 2.73 to 2.76 Å with Pd on Fe's site (11 Pd and 1 Fe, which end at 2.61 to 2.82 Å) and from 2.73 to 2.71 Å with Fe on Pd's site (9 Pd and 3 Fe, which end at 2.61 to 2.89 Å).", "The exchanged atoms' moments: Pd +0.0 μB, against +0.4 on its own site; Fe +3.4 μB, against +3.6 on its own site. Each is counted in a sphere whose size follows the atom's shortest bond, so part of a change can come from that. It changes the crystal's net moment by −1.06 μB.", "A learned potential (PET-OMat) gave DFT its first guess, and found no other low minimum by pushing the atoms around this pair, leaving aside any in which it goes back."]}, "run_times": {"this_property": ["The learned potential PET-OMat, relaxations of a supercell with an antisite pair (48 atoms, 1 defect position): 20 s on 16 vCPUs (AMD EPYC).", "r²SCAN relaxation in a fixed cell, 2 runs (48 atoms, 3×3×3 k-mesh, spin-polarised): 2.8 min (4 steps) and 2.8 min (5 steps) on 16 vCPUs (AMD EPYC).", "r²SCAN single point, 4 runs (48 atoms, spin-polarised): from 1.7 min (3×3×3 k-mesh) to 9.9 min (6×6×6 k-mesh) on 16 vCPUs (AMD EPYC), summing to 16 min.", "r²SCAN single point, 2 runs (4 atoms, spin-polarised): 5 s (324 k-points) and 23 s (2,592 k-points) on 4 vCPUs (AMD EPYC).", "Together these used 5.8 vCPU-hours.", "Its runs, timed or not, include those on the perfect crystal."]}}